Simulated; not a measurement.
{"formula": "CuSn", "space_group": "P6_3/mmc", "property": "surface energy and work function", "of": {"face": "(1 0 -1 0)", "termination": "Sn, with 2 Cu at 1.19 Å beneath it as cut"}, "method": {"name": "r²SCAN on a slab", "program": "dft", "known_error": "In our r²SCAN tests, work functions were 0.2 eV too low on average and up to 0.7 (37 faces of 16 crystals), and five elements' mean surface energies within 21% of measurement; compounds' are untested."}, "notes": ["The surface stress is rough: in our test on one face of a metal, it went from 0.8 to 1.9 N/m with the mesh and the thickness.", "The cut breaks 19.3 Cu–Sn (2.70 Å) and 19.3 Sn–Sn (3.46 Å) bonds per nm², for the two new faces together.", "The slab is bare and stoichiometric. A learned potential (PET-OMat) chose its cut and starting positions, from which r²SCAN relaxed it. A reconstruction may have been missed, and no other thickness was tried.", "The values leave out spin–orbit coupling.", "The remaining notes are on the crystal's structure and ground state.", "r²SCAN puts grey tin, the reference for Sn, about 0.1 eV per atom too far below white tin, the metal (against the real difference in Mehl et al., arXiv:2010.07168). So a metal's formation energy can be about 0.1 eV too high for each Sn atom, as our fit to measured intermetallics also finds, with a wide scatter. That changes its energy above the hull only where elemental Sn is a competing phase."], "values": {"surface_energy_J_per_m2": 0.88, "work_function_eV": 4.44, "tensile_surface_stress_averaged_over_directions_N_per_m": -0.3, "outer_atoms_move_out_from_slab_middle_A": {"Sn": -0.16}}, "structure": {"cell": {"a": 4.135, "c": 5.021}, "sites": [["Cu", "2a", 0, 0, 0], ["Sn", "2c", "1/3", "2/3", 0.25]], "relaxed_in": "r²SCAN", "starting_structure": "a calculated one from the Materials Project", "slab": {"atoms": 16, "thickness_A": 14.3, "surface_cell": {"a": 4.13, "b": 5.02, "gamma": 90.0}}}, "ground_state": {"method": "r²SCAN", "program": "dft", "energy_above_hull_meV_per_atom": 11, "magnetic_order": "none"}, "run_times": {"this_property": ["The learned potential PET-OMat, first guess at the structure, which DFT may not use (4 atoms): 10 s on 4 vCPUs (AMD EPYC).", "The learned potential PET-OMat, screening and relaxations of candidate slabs, 4 runs (at most 112 atoms): from 19 s (1 face) to 1.7 min (13 faces) on 16 vCPUs, summing to 2.8 min.", "r²SCAN relaxation in a fixed cell, 5 runs (cell with vacuum): from 44 s (12 atoms, 81 k-points, 5 steps) to 17 min (40 atoms, 30 k-points, 5 steps) on 16 vCPUs, summing to 27 min.", "r²SCAN single point, 6 runs: from 12 s (8 atoms, 1,456 k-points) to 3.5 min (20 atoms, 196 k-points, cell with vacuum) on 16 vCPUs, summing to 8.2 min.", "r²SCAN single point, 4 runs: from 5 s (4 atoms, 2,548 k-points) to 62 s (4 atoms, 4,508 k-points) on 4 vCPUs (AMD EPYC), summing to 2.1 min.", "Together these used 10 vCPU-hours.", "These runs were for 5 cuts of its faces together."]}}